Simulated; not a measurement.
{"formula": "Y2SnS", "space_group": "R3m", "property": "plasma frequency and Fermi velocity", "method": {"name": "r²SCAN", "program": "The DFT code and BoltzTraP2 26.3.1", "known_error": "In our tests on 28 metals, its plasma frequencies missed the measured ones by 13% in the median and were mostly too high, most of all in the magnets Fe and FeSn, at 1.7 and 2.6 times the measured."}, "notes": ["BoltzTraP2 interpolated the bands from 264 irreducible k-points. The sums over the Fermi surface are at 300 K, without spin–orbit coupling. The plasma frequency is Drude's, unscreened. All electrons are taken to have one mean free path λ, which isn't calculated. Correlations that make electrons heavier are left out."], "values": {"plasma_frequency_eV": 4.06, "rms_fermi_velocity_1e5_m_per_s": 5.36, "resistivity_times_mean_free_path_1e-16_ohm_m2": 16.7, "lowest_plasma_frequency_eV": 3.09, "highest_plasma_frequency_eV": 4.46, "resistivity_times_mean_free_path_along_best_axis_1e-16_ohm_m2": 14.3, "resistivity_times_mean_free_path_along_worst_axis_1e-16_ohm_m2": 24.9}, "structure": {"cell": {"a": 3.813, "c": 23.712}, "sites": [["Y", "3a", 0, 0, 0], ["Y", "3a", 0, 0, 0.1971], ["Sn", "3a", 0, 0, 0.4312], ["S", "3a", 0, 0, 0.5998]], "relaxed_in": "r²SCAN", "starting_structure": "a calculated one from the Alexandria database"}, "ground_state": {"method": "r²SCAN", "program": "dft", "energy_above_hull_meV_per_atom": 138, "magnetic_order": "none"}, "notes_on_the_results": {"notes": ["The plasma frequency is 4.46 eV in the ab plane and 3.09 along c, with a root mean square of 4.06. On their own k-mesh, these sums have 0.55 states per eV and atom at the Fermi level.", "The resistivity times λ is 14.3 × 10⁻¹⁶ Ω m² in the ab plane and 24.9 along c, with a harmonic mean of 16.7."]}, "run_times": {"this_property": ["r²SCAN single point with band energies, 3 runs (4 atoms, 400 k-points): from 7 s (bands at 88 k-points) to 16 s (bands at 320 k-points) on 4 vCPUs (Intel Xeon), summing to 35 s.", "BoltzTraP2, band interpolation and Boltzmann transport, 2 runs (4 atoms, 3 bands): 4 s (264 irreducible k-points) and 5 s (88 irreducible k-points) on 4 vCPUs (AMD EPYC).", "Together these used 2.9 vCPU-minutes."]}}